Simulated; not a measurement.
{"formula": "CsGaHP3O10", "space_group": "C2", "property": "elastic stiffness", "method": {"name": "r²SCAN, from the stresses under small strains with the atoms relaxed, at 0 K", "program": "dft", "known_error": "In our tests of r²SCAN on semiconductors and insulators without moments, the bulk modulus was typically 6% from the measured one (167 crystals), and the shear modulus 4%, mostly too high (57)."}, "notes": ["The remaining notes are on the crystal's structure and ground state.", "The gap in r²SCAN is typically 20 to 30% too narrow, by our tests."], "caution": "Some of these results are doubtful; see the notes after them.", "structure": {"cell": {"a": 9.066, "b": 8.756, "c": 6.23, "beta": 111.88}, "sites": [["Cs", "2a", 0, 0, 0], ["Ga", "2b", 0, 0.6645, 0.5], ["H", "2b", 0, 0.2541, 0.5], ["P", "2a", 0, 0.5678, 0], ["P", "4c", 0.1819, 0.3831, 0.3946], ["O", "4c", 0.0517, 0.6603, 0.8383], ["O", "4c", 0.0596, 0.2568, 0.3579], ["O", "4c", 0.1431, 0.4581, 0.1384], ["O", "4c", 0.1494, 0.8297, 0.534], ["O", "4c", 0.1658, 0.5103, 0.5495]], "relaxed_in": "r²SCAN", "starting_structure": "a measured one from the Crystallography Open Database"}, "values": {"bulk_modulus_GPa": null, "shear_modulus_GPa": null, "young_modulus_GPa": null, "poisson_ratio": null, "elastically_stable": null, "elastic_constants_GPa": null, "density_g_per_cm3": 3.3}, "measured": ["Measured on CsGaHP3O10 (orthorhombic): density 3.302 g/cm³ (calculated from X-ray cell)."], "ground_state": {"method": "r²SCAN", "program": "dft", "energy_above_hull_meV_per_atom": 0, "magnetic_order": "none"}, "notes_on_the_results": {"notes": ["Two cells with opposite strains lie on average 0.46 meV per atom lower than they would if their stress were linear in the strain, so the stresses give no reliable elastic constants. That happens where the structure is a shallow saddle at 0 K, so that a small strain of either sign tips its atoms off their places.", "A linear fit to the stresses all the same gives, in GPa, C₁₁ = 121, C₁₂ = 64.4, C₁₃ = 55.0, C₂₂ = 98.7, C₂₃ = 40.1, C₃₃ = 118, C₄₄ = 20.2, C₅₅ = 32.0, C₆₆ = 18.1, C₁₅ = −11.6, C₂₅ = 0.8, C₃₅ = −11.2, C₄₆ = 14.6 (atoms relaxed under strains of about 1%, x along a and y in the plane of a and b). Hill's mean of those gives a bulk modulus of 71.5 GPa and a shear modulus of 19.9 GPa. These numbers may be far off, and don't count as results."]}, "run_times": {"this_property": ["r²SCAN relaxation in a fixed cell for the elastic constants, 9 runs (16 atoms, 100 k-points): from 12 s (2 steps) to 60 s (11 steps) on 16 vCPUs (AMD EPYC), summing to 5.8 min."]}}